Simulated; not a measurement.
{"formula": "Ti3Nb2Ge3", "space_group": "P6_3/mcm", "property": "orbital make-up of the electronic states", "method": {"name": "r²SCAN, with Löwdin's projections of the states", "program": "our DFT code", "known_error": "In our tests on 61 crystals, our DFT code and VASP agreed within 0.05 eV on a centre and 1 point on a share nine times in ten, but another choice of orbitals often changes a share by 10 to 60% of itself, and typically moves a centre by 0.1 eV, or by 0.3 for an early metal's d and 0.7 for a metal's p."}, "notes": ["Our DFT code projects the states on free atoms' orbitals, made orthogonal by Löwdin's method, and our own script averages over energy, so counts and shares are approximate.", "A shell's centre is the mean energy of the middle 80% of its filled states, over all its element's atoms, and its marks are the means around their 10% and 90% points. Its count includes its share of the bonds, so a formally empty shell has one too.", "Energies are from the Fermi level, and states are counted down to −17 eV. A shell may have gaps between its marks, so its centre is a mean and needn't be a level. Weight in a distant band can pull a mark far out, and the centre too.", "Densities of states are of both spins, and are converged to about 5%, except beside narrow peaks and in dips. Those at the Fermi level are averaged over about 0.1 eV, so beside a steep edge they take in its tail.", "The rest of the states lies in shells that aren't named, such as most elements' outer s, or in no orbital, as between the atoms. Most metals' empty p shells aren't projected on, so their neighbours' counts and shares take in part of that weight."], "structure": {"cell": {"a": 7.64, "c": 5.302}, "sites": [["Ti", "6g", 0.2605, 0, 0.25], ["Nb", "4d", "1/3", "2/3", 0], ["Ge", "6g", 0.6198, 0, 0.25]], "relaxed_in": "r²SCAN", "starting_structure": "a calculated one, made by putting other elements into a structure from the Materials Project or the Crystallography Open Database and relaxing it with the learned potential PET-OMat"}, "values": {"filled_shells": {"Ti 3d": {"electrons_per_atom": 2.9, "centre_eV": -1.72, "lower_mark_eV": -4.7, "upper_mark_eV": -0.4}, "Nb 4d": {"electrons_per_atom": 4.4, "centre_eV": -2.57, "lower_mark_eV": -6.3, "upper_mark_eV": -0.7}, "Ge 4s": {"electrons_per_atom": 1.3, "centre_eV": -9.44, "lower_mark_eV": -10.5, "upper_mark_eV": -6.4}, "Ge 4p": {"electrons_per_atom": 3.1, "centre_eV": -3.37, "lower_mark_eV": -5.3, "upper_mark_eV": -1.7}}, "states_at_the_fermi_level_per_eV_per_atom": 0.65, "mean_states_per_eV_per_atom_in_ranges_from_the_fermi_level": {"−1.5 to 0 eV": 0.66, "−0.3 to 0 eV": 0.54, "0 to 0.3 eV": 0.8, "0 to 1.5 eV": 0.9}, "shares_at_the_fermi_level_percent": {"Ti 3d": 62, "Nb 4d": 29, "Ge 4p": 4, "Ge 4s": 1, "the rest": 5}, "states_at_the_fermi_level_per_eV_per_atom_of_its_element": {"Ti 3d": 1.07, "Nb 4d": 0.77, "Ge 4s": 0.012, "Ge 4p": 0.063}}, "ground_state": {"method": "r²SCAN", "program": "our DFT code", "energy_above_hull_meV_per_atom": 47, "magnetic_order": "none"}, "notes_on_the_results": {"notes": ["Within 1.5 eV of the Fermi level the density of states, per eV and atom and averaged over about 0.1 eV, is highest (1.51) at the upper end of that range. Within 1.5 eV of the Fermi level it is lowest (0.30) at −0.65 eV."]}, "run_times": {"this_property": ["Our DFT code, r²SCAN single point with density of states (16 atoms, 252 k-points, 1,300-point k-mesh for the density of states): 27 s on 16 vCPUs (AMD EPYC)."]}}